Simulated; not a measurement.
{"formula": "IrAs3", "space_group": "Im-3", "property": "the elastic constants, and the bulk, shear and Young's moduli", "method": {"name": "small strains, starting from the crystal as relaxed in MS2", "program": "VASP 6.6.1", "run_in": "MS2", "as_run": ["VASP strained the relaxed crystal, in MS2."], "in_general": "The cell is strained slightly along each independent direction, its atoms are relaxed, and the elastic constants are read from the stresses, in the ground state's own method and magnetic order. The moduli are Hill's means for a dense polycrystal at 0 K. They say how a perfect crystal gives at first, and nothing of when it yields or breaks. Our DFT code, VASP or ABINIT gives the forces and stresses, and our own scripts fit the constants to them. Outside our DFT code they also relax the atoms, and they correct VASP's stress for its cutoff."}, "notes": ["VASP strained the relaxed crystal, in MS2."], "values": {"bulk_modulus_in_GPa": 147, "shear_modulus_in_GPa": 97, "Young's_modulus_in_GPa": 239}, "structure": {"cell": {"a": 8.444}, "sites": [["Ir", "8c", 0.25, 0.25, 0.25], ["As", "24g", 0, 0.1454, 0.3484]], "relaxed_in": "MS2", "starting_structure": "a measured one from the Crystallography Open Database"}, "notes_on_the_results": {"notes": ["Elastic constants in GPa (atoms relaxed under strains of about 1%): C₁₁ = 287, C₁₂ = 77.2, C₄₄ = 92.3.", "A polycrystal, by Hill's mean: bulk modulus 147 GPa, shear modulus 97.1 GPa, Young's modulus 239 GPa, Poisson's ratio 0.23."]}, "run_times": {"this_calculation": ["The learned potential PET-OMat, finite-difference Hessian to precondition DFT's relaxation, 2 runs (16 atoms): 9 s each on 4 vCPUs (Intel Xeon).", "VASP, MS2 relaxation in a fixed cell for the elastic constants, 2 runs (16 atoms, 8×8×8 k-mesh, 5 steps): 34 min each on 32 vCPUs (Intel Xeon).", "Together these used 36 vCPU-hours."]}}